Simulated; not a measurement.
{"formula": "AgPdV2S4", "space_group": "P-3m1", "property": "magnetic ground state among collinear orders", "method": {"name": "r²SCAN", "program": "dft", "known_error": "On metals of V to Ni other than oxides and halides in our tests, it told rightly whether a magnet has a net moment or is an antiferromagnet in 82 of 96, made strong magnets' net moments 14% too large on average, and gave moments to 13 of 22 that have no magnetic order. Its competing phases and elements may have used any of our builds. Put on one zero, their energies agreed within 0.13 meV per atom in nine of ten, but about one magnetic run in fifty ended in another state."}, "notes": ["The moments are spins alone, and a site's is that within a sphere whose radius is about 0.4 of its atom's shortest bond.", "Plain r²SCAN's moments in the antiferromagnetic metals that we tested were about right where the measured ones are large, but 1 to 2 μB too high where those are about 2 μB or less. Plain r²SCAN also gives moments, small or large, to many metals that have no magnetic order.", "Without a U, r²SCAN can turn an insulating sulfide or selenide with moments into a metal, as r²SCAN did GaV₄S₈ in our tests, though most such metals had no gap in HSE06 either."], "caution": "Some of these results are doubtful; see the notes after them.", "structure": {"cell": {"a": 3.185, "c": 15.158}, "sites": [["Ag", "1a", 0, 0, 0], ["Pd", "1b", 0, 0, 0.5], ["V", "2d", "1/3", "2/3", 0.2538], ["S", "2c", 0, 0, 0.1586], ["S", "2c", 0, 0, 0.3493]], "relaxed_in": "r²SCAN", "starting_structure": "a calculated one from the Open Quantum Materials Database"}, "values": {"magnetic_order": "antiferromagnetic", "kind_of_order_is_decided_in_this_method": false, "net_moment_μB_per_formula_unit": 0.0, "site_moments_μB": {"V": [0.5, -0.5]}, "list_of_orders": [{"order": "the ground state's order (spins opposed in 2/3 of the V–V pairs at 3.17 Å, 2/3 at 5.49 Å, 1/3 at 7.69 Å and 2/3 at 7.92 Å)", "energy_meV_per_magnetic_atom": -1.9}, {"order": "spins opposed in 2/3 of the V–V pairs at 3.17 Å, 2/3 at 5.49 Å, 2/3 at 7.69 Å and 2/3 at 7.92 Å (0.4 μB on V)", "energy_meV_per_magnetic_atom": -1.6}, {"order": "spins opposed in 2/3 of the V–V pairs at 3.17 Å, 2/3 at 5.49 Å, 2/3 at 7.69 Å and 1/3 at 7.92 Å (0.4 μB on V)", "energy_meV_per_magnetic_atom": -1.6}, {"order": "spins opposed in 2/3 of the V–V pairs at 3.17 Å, 2/3 at 5.49 Å, 1/3 at 7.69 Å and 1/3 at 7.92 Å (0.4 μB on V)", "energy_meV_per_magnetic_atom": -1.6}, {"order": "parallel spins (0.1 μB on V)", "energy_meV_per_magnetic_atom": 0}]}, "ground_state": {"method": "r²SCAN", "program": "dft", "energy_above_hull_meV_per_atom": 78}, "notes_on_the_results": {"notes": ["By their coarse meshes of k-points, the list's energies can be several meV off.", "The magnetic order is undecided, since the lowest states are too close to rank with confidence. The values are for one of them. Spins are opposed in 2/3 of the V–V pairs at 3.19 Å. The spins form alternating (011) layers, 2.7 Å apart.", "This is the lowest state found from 11 collinear starts. The list's distances and energies, per V, are from rougher runs with fewer k-points, on the structure relaxed from parallel spins. With the two compared states relaxed and with the full k-points, this state lies 2.6 meV per V below the state without moments.", "In its magnetic order, a distortion shifts atoms by up to 0.02 Å, which is averaged out in the structure that is given."]}}